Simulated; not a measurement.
{"formula": "CaPdAlGe2", "space_group": "I-4m2", "property": "plasma frequency and Fermi velocity", "method": {"name": "r²SCAN", "program": "The DFT code and BoltzTraP2 26.3.1", "known_error": "In our tests on 28 metals, its plasma frequencies missed the measured ones by 13% in the median and were mostly too high, most of all in the magnets Fe and FeSn, at 1.7 and 2.6 times the measured."}, "notes": ["BoltzTraP2 interpolated the bands from 187 irreducible k-points. The sums over the Fermi surface are at 300 K, without spin–orbit coupling. The plasma frequency is Drude's, unscreened. All electrons are taken to have one mean free path λ, which isn't calculated. Correlations that make electrons heavier are left out."], "structure": {"cell": {"a": 4.144, "c": 10.895}, "sites": [["Ca", "2a", 0, 0, 0], ["Pd", "2c", 0, 0.5, 0.25], ["Al", "2d", 0, 0.5, 0.75], ["Ge", "4e", 0, 0, 0.3869]], "relaxed_in": "r²SCAN", "starting_structure": "a calculated one from the Alexandria database"}, "values": {"plasma_frequency_eV": 4.49, "rms_fermi_velocity_1e5_m_per_s": 8.45, "resistivity_times_mean_free_path_1e-16_ohm_m2": 21.0, "lowest_plasma_frequency_eV": 3.75, "highest_plasma_frequency_eV": 4.82, "resistivity_times_mean_free_path_along_best_axis_1e-16_ohm_m2": 18.7, "resistivity_times_mean_free_path_along_worst_axis_1e-16_ohm_m2": 27.7}, "ground_state": {"method": "r²SCAN", "program": "dft", "energy_above_hull_meV_per_atom": 89, "magnetic_order": "none"}, "notes_on_the_results": {"notes": ["The plasma frequency is 4.82 eV in the ab plane and 3.75 along c, with a root mean square of 4.49. On their own k-mesh, these sums have 0.20 states per eV and atom at the Fermi level.", "The resistivity times λ is 18.7 × 10⁻¹⁶ Ω m² in the ab plane and 27.7 along c, with a harmonic mean of 21.0."]}, "run_times": {"this_property": ["r²SCAN single point with band energies, 3 runs (5 atoms, 512 k-points): from 16 s (bands at 89 k-points) to 34 s (bands at 320 k-points) on 4 vCPUs (Intel Xeon), summing to 71 s.", "BoltzTraP2, band interpolation and Boltzmann transport, 2 runs (5 atoms, 3 bands): 6 s (89 irreducible k-points) and 6 s (187 irreducible k-points) on 4 vCPUs (AMD EPYC).", "Together these used 5.5 vCPU-minutes."]}}